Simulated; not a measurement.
{"material": "HfGe₂ on β-Ga₂O₃(100)", "family": "contacts to zinc oxide and gallium oxide", "design": {"semiconductor": "beta-Ga2O3", "face": "(100)", "contact": "HfGe2"}, "name": "HfGe₂ on β-Ga₂O₃(100)", "semiconductor": "beta-Ga2O3", "semiconductor_face": "(100)", "contact": "HfGe2", "contact_structure": "C49", "contact_space_group": "Cmcm", "spin": "none, so any magnetic order is left out", "terminating_element": null, "segregated_element": null, "method": "Periodic cells of alternating semiconductor and contact, each with two interfaces and its own orientation of the contact, which takes the strain. The learned potential PET-MAD chose each cell's endings and arrangement. The DFT code then relaxed all but the semiconductor's middle in r²SCAN (PAW, 480 eV). A barrier joins r²SCAN's Fermi level to the bulk's HSE06 band edges through the electrostatic potential in that middle. It and the interface energy are means of the cell's two interfaces. The interface energy is against the bulk semiconductor and the strained contact, whose strain energy is the learned potential's, at the chemical potentials given, which are in the middle of any range that is left free, and against the pure element for any added atoms. That with no reservoir has each cell at the potentials that favour it least, of those that the two crystals allow. A relaxation has settled once its forces are under 0.12 eV/Å and the next step promises under 0.03 eV, or once they are under 0.35 eV/Å and two steps have gained under 0.03 eV.", "check_against_measurements": {"summary": "This method failed its comparison with measurements on such contacts. Against published electron barriers of 28 contacts on ZnO and β-Ga₂O₃, it was 0.57 eV off (root mean square), and 0.28 eV too low on average. The difference between two contacts was 0.75 eV off, which is worse than the 0.25 eV of predicting none, as it makes barriers vary with the metal far more than measured ones do. Compounds and interface energies are unchecked. That comparison came before the search was made to favour stoichiometric faces, and a rerun of most of its cases was still worse than predicting none. The calculated gaps of ZnO and β-Ga₂O₃ are only 2.50 and 4.19 eV, against a measured 3.35 (as quoted in Allen's thesis, University of Canterbury, 2008) and 4.88 (as quoted by Mock et al., Physical Review B 96, 245205, 2017), so hole barriers are probably too low. So these values are this method's, and aren't known to be a real contact's.", "properties": {}}, "notes": ["every interface is clean and at 0 K; the search lets the outer 3 to 4 Å of each crystal mix, which for a reactive metal can take up most or all of the contact, as that may be only 11 Å thick", "the search is short and can miss the lowest arrangement, and the barriers have no image lowering or band bending", "the k-mesh is shifted to leave out the zone's centre, so states at a band's very edge aren't sampled; a negative barrier means that the Fermi level lies in the band, and its size is rough", "in choosing the cells, any more or less O than a stoichiometric face has was priced at whichever end of the semiconductor's range of chemical potentials favours it least"], "caution": "Some of these results are doubtful; see the notes after them.", "electron_barrier_eV": 0.14, "hole_barrier_eV": 4.05, "hse06_band_gap_eV": 4.19, "interface_energy_J_per_m2": -2.32, "interface_energy_with_no_reservoir_J_per_m2": -0.05, "values_are": "means over the cells", "cells_without_a_result": 0, "barrier_standard_error_eV": 0.19, "barrier_standard_error_is": "from the 0.27 eV by which such a contact's cells usually scatter", "chemical_potentials_against_the_elements_eV": {"Ga": -2.61, "O": -1.74, "Hf": -0.72, "Ge": -0.36}, "cells": [{"contact_face": "(010)", "contact_strains_percent": [2.4, -2.9], "area_angstrom2": 70.6, "formula": "Ga69Ge40Hf27O111", "electron_barrier_eV": 0.16, "hole_barrier_eV": 4.03, "interface_energy_J_per_m2": -2.24, "k_mesh": [4, 4, 1], "largest_force_eV_per_angstrom": 0.109, "relaxation_settled": true, "thickest_mixed_layer_angstrom": 1.5, "contact_atoms": 67, "contact_atoms_over_3.6_angstrom_from_the_semiconductors": 40, "structure_from_the_learned_potential": {"lattice_angstrom": [[6.077, 5.808, 0.0], [-6.077, 5.808, 0.0], [0.918, 1.407, 44.822]], "species": ["Ge", "Ge", "Ge", "Ge", "Ge", "Ge", "Ge", "Ge", "Ge", "Ge", "Ga", "Hf", "Hf", "Hf", "Hf", "Hf", "O", "O", "O", "O", "O", "O", "O", "O", "O", "O", "O", "O", "O", "O", "Ga", "Ga", "Ga", "O", "Ga", "Ga", "Ga", "Ga", "Ga", "O", "O", "O", "O", "O", "O", "O", "O", "Ga", "Ga", "Ga", "Ga", "Ga", "Ga", "Ga", "Ga", "O", "O", "O", "O", "O", "O", "O", "O", "O", "O", "O", "O", "O", "O", "O", "O", "Ga", "Ga", "Ga", "Ga", "Ga", "Ga", "Ga", "Ga", "O", "O", "O", "O", "O", "O", "O", "O", "Ga", "Ga", "Ga", "Ga", "Ga", "Ga", "Ga", "Ga", "O", "O", "O", "O", "O", "O", "O", "O", "O", "O", "O", "O", "O", "O", "O", "O", "Ga", "Ga", "Ga", "Ga", "Ga", "Ga", "Ga", "Ga", "O", "O", "O", "O", "O", "O", "O", "O", "Ga", "Ga", "Ga", "Ga", "Ga", "Ga", "Ga", "Ga", "O", "O", "O", "O", "O", "O", "O", "O", "O", "O", "O", "O", "O", "O", "O", "O", "Ga", "Ga", "Ga", "Ga", "Ga", "Ga", "Ga", "Ga", "O", "O", "O", "O", "O", "O", "O", "O", "Ga", "Ga", "Ga", "Ga", "Ga", "Ga", "O", "Ga", "O", "Ga", "O", "O", "O", "O", "O", "O", "O", "O", "O", "O", "O", "Hf", "Hf", "O", "Hf", "O", "Ga", "Ga", "O", "Ga", "Ga", "Hf", "Ge", "Hf", "Hf", "Hf", "Ge", "Ge", "Ge", "Ge", "Ge", "Ge", "Ge", "Ge", "Ge", "Hf", "Hf", "Hf", "Hf", "Hf", "Ge", "Ge", "Ge", "Ge", "Ge", "Ge", "Ge", "Ge", "Ge", "Ge", "Hf", "Hf", "Hf", "Hf", "Hf", "Ge", "Ge", "Ge", "Ge", "Ge", "Ge", "Ge", "Ge", "Ge", "Ge", "Hf", "Hf", "Hf", "Hf", "Hf"], "cartesian_positions_angstrom": [[3.95, 5.576, -15.957], [0.234, 0.989, -15.973], [-3.459, 7.887, -15.937], [-4.632, 4.434, -15.892], [2.67, 7.864, -15.888], [-2.213, 5.615, -15.877], [-1.029, 3.313, -15.875], [-0.997, 9.074, -15.884], [0.257, 6.747, -15.875], [1.461, 4.433, -15.859], [1.242, 2.856, -13.726], [-1.444, 1.528, -13.68], [4.311, 4.255, -13.315], [1.422, 7.147, -13.255], [-1.43, 4.754, -13.24], [-4.621, 4.745, -13.083], [5.816, 5.738, -13.043], [3.132, 6.005, -13.011], [-2.997, 3.032, -12.905], [0.147, 8.847, -12.87], [-3.012, 5.8, -12.833], [2.895, 3.011, -12.802], [0.127, 5.796, -12.796], [-1.442, 1.668, -11.156], [-1.53, 10.071, -11.113], [-1.456, 4.265, -11.067], [1.551, 7.415, -11.071], [1.522, 10.08, -10.994], [1.452, 1.575, -10.93], [-1.536, 7.48, -10.918], [-2.984, 2.917, -10.852], [2.956, 2.808, -10.846], [-0.065, 8.692, -10.823], [1.485, 4.15, -10.855], [0.055, 2.897, -10.701], [4.564, 5.862, -10.128], [-1.504, 5.877, -10.03], [1.528, 5.783, -10.032], [-4.561, 5.845, -9.928], [3.074, 5.911, -9.067], [-0.056, 0.027, -9.017], [0.011, 5.885, -9.013], [-3.008, 5.805, -8.995], [-3.023, 2.912, -8.957], [0.014, 8.745, -8.934], [3.038, 2.897, -8.907], [-0.036, 2.883, -8.833], [1.528, 8.736, -7.874], [-1.516, 8.736, -7.869], [1.532, 2.933, -7.837], [-1.554, 2.933, -7.803], [3.047, 5.756, -7.057], [0.002, 5.761, -7.044], [-0.014, 11.547, -7.038], [-3.033, 5.757, -7.025], [-4.555, 4.548, -7.038], [1.528, 4.566, -7.036], [4.551, 4.536, -7.004], [-1.521, 4.549, -6.98], [1.532, 7.159, -6.917], [-4.558, 7.14, -6.909], [-1.509, 7.153, -6.905], [4.539, 7.142, -6.889], [-3.04, 5.963, -5.066], [0.002, 0.15, -5.075], [0.006, 5.962, -5.074], [3.033, 5.959, -5.072], [-3.038, 8.578, -4.931], [0.0, 2.77, -4.931], [0.0, 8.578, -4.931], [3.038, 8.578, -4.931], [-1.519, 7.369, -4.864], [1.519, 1.561, -4.864], [1.519, 7.369, -4.864], [-1.519, 1.561, -4.864], [-3.038, 4.38, -4.054], [0.0, 10.188, -4.054], [0.0, 4.38, -4.054], [3.038, 4.38, -4.054], [-1.519, 4.423, -3.02], [-4.557, 4.423, -3.02], [1.519, 4.423, -3.02], [4.557, 4.423, -3.02], [-1.519, 7.234, -2.931], [-4.557, 7.234, -2.931], [1.519, 7.234, -2.931], [4.557, 7.234, -2.931], [0.0, 7.276, -1.897], [-3.038, 7.276, -1.897], [3.038, 7.276, -1.897], [0.0, 1.469, -1.897], [-1.519, 4.288, -1.087], [1.519, 10.096, -1.087], [1.519, 4.288, -1.087], [-1.519, 10.096, -1.087], [0.0, 3.079, -1.02], [-3.038, 3.079, -1.02], [3.038, 3.079, -1.02], [0.0, 8.886, -1.02], [0.0, 5.69, -0.913], [-3.038, 5.69, -0.913], [3.038, 5.69, -0.913], [0.0, 11.498, -0.913], [-1.519, 4.504, 0.913], [-4.557, 4.504, 0.913], [1.519, 4.504, 0.913], [4.557, 4.504, 0.913], [-1.519, 7.116, 1.02], [-4.557, 7.116, 1.02], [1.519, 7.116, 1.02], [4.557, 7.116, 1.02], [0.0, 5.907, 1.087], [-3.038, 5.907, 1.087], [3.038, 5.907, 1.087], [0.0, 0.099, 1.087], [-1.519, 2.918, 1.897], [1.519, 8.726, 1.897], [1.519, 2.918, 1.897], [-1.519, 8.726, 1.897], [0.0, 2.961, 2.931], [-3.038, 2.961, 2.931], [3.038, 2.961, 2.931], [0.0, 8.769, 2.931], [0.0, 5.772, 3.02], [-3.038, 5.772, 3.02], [3.038, 5.772, 3.02], [0.0, 11.58, 3.02], [1.519, 5.814, 4.054], [-1.519, 5.814, 4.054], [4.557, 5.814, 4.054], [-4.557, 5.814, 4.054], [0.0, 2.826, 4.864], [3.038, 8.634, 4.864], [-3.038, 8.634, 4.864], [0.0, 8.634, 4.864], [1.519, 1.616, 4.931], [-1.519, 1.616, 4.931], [-1.519, 7.424, 4.931], [1.519, 7.424, 4.931], [1.516, 4.234, 5.069], [-1.516, 4.234, 5.071], [-1.521, 10.041, 5.061], [1.522, 10.041, 5.064], [0.001, 8.862, 6.902], [-0.001, 3.041, 6.915], [3.029, 3.047, 6.907], [-3.028, 3.051, 6.909], [0.004, 11.482, 6.991], [3.03, 5.667, 6.993], [-3.032, 5.667, 7.001], [-0.003, 5.658, 7.009], [1.514, 4.453, 7.033], [4.555, 4.467, 7.006], [-1.519, 4.452, 7.041], [-4.554, 4.464, 7.016], [0.014, 1.465, 7.877], [3.039, 7.273, 7.861], [-3.037, 7.272, 7.872], [-0.006, 7.272, 7.863], [1.522, 7.303, 8.918], [4.562, 7.222, 8.945], [-1.524, 7.302, 8.935], [-4.552, 7.232, 8.968], [1.51, 4.33, 8.995], [-1.518, 4.348, 9.017], [-1.524, 10.188, 8.954], [1.524, 10.208, 8.978], [3.043, 4.312, 9.956], [-3.044, 4.387, 9.997], [0.004, 4.452, 10.044], [-0.008, 10.188, 9.937], [-1.54, 1.691, 10.813], [1.425, 7.444, 10.835], [2.995, 8.585, 10.9], [-1.427, 7.402, 10.873], [0.012, 6.06, 10.919], [1.562, 1.662, 10.87], [0.019, 2.784, 10.926], [-2.98, 8.567, 10.95], [-0.013, 8.708, 11.009], [3.057, 5.793, 11.098], [-3.09, 5.892, 11.138], [-0.037, -0.005, 11.154], [4.495, 7.153, 12.764], [1.565, 7.304, 12.8], [-1.527, 4.365, 13.047], [-1.485, 7.287, 12.908], [-4.585, 7.089, 12.902], [2.765, 5.752, 13.106], [-2.829, 5.852, 13.224], [1.73, 4.076, 13.315], [0.006, -0.051, 13.169], [-4.55, 4.637, 13.964], [0.077, 7.3, 13.961], [-1.638, 2.745, 14.028], [4.427, 5.034, 14.19], [0.144, 4.577, 14.326], [2.189, 2.519, 14.559], [1.756, 9.933, 15.998], [-2.072, 5.558, 16.313], [4.198, 5.201, 16.274], [0.557, 6.324, 16.393], [-0.733, 2.993, 16.477], [2.941, 7.546, 16.299], [-0.767, 8.628, 16.658], [-5.502, 6.478, 16.658], [1.833, 3.916, 16.853], [-3.659, 5.848, 18.325], [1.148, 8.203, 18.383], [4.774, 6.954, 18.472], [-2.46, 9.304, 18.544], [-0.09, 4.676, 18.532], [-1.278, 6.999, 19.246], [-0.02, 10.497, 19.26], [1.161, 2.314, 19.267], [-2.523, 3.515, 19.237], [2.344, 5.839, 19.275], [-0.669, 2.922, 21.378], [0.546, 6.423, 21.386], [1.778, 9.903, 21.385], [-3.091, 7.572, 21.404], [4.194, 5.256, 21.39], [-5.517, 6.406, 21.424], [1.769, 4.089, 21.425], [2.983, 7.581, 21.406], [-1.88, 5.248, 21.408], [-0.658, 8.745, 21.412], [4.804, 6.996, 23.555], [-0.059, 4.671, 23.551], [1.158, 8.158, 23.563], [-3.698, 5.83, 23.57], [-2.482, 9.318, 23.564], [1.159, 2.35, 24.294], [2.375, 5.834, 24.28], [-2.483, 3.506, 24.283], [-1.271, 6.994, 24.283], [-0.053, 10.479, 24.277], [-0.665, 2.93, 26.05], [0.542, 6.42, 26.038], [1.775, 9.881, 26.029], [-3.079, 7.589, 26.036], [4.205, 5.243, 26.041], [1.758, 4.11, 26.724], [2.987, 7.559, 26.753], [-1.903, 5.251, 26.777], [-0.644, 8.74, 26.779], [-5.505, 6.401, 26.716]]}, "structure_relaxed_in_r2scan": {"lattice_angstrom": [[6.077, 5.808, 0.0], [-6.077, 5.808, 0.0], [0.932, 1.423, 44.821]], "species": ["Ge", "Ge", "Ge", "Ge", "Ge", "Ge", "Ge", "Ge", "Ge", "Ge", "Ga", "Hf", "Hf", "Hf", "Hf", "Hf", "O", "O", "O", "O", "O", "O", "O", "O", "O", "O", "O", "O", "O", "O", "Ga", "Ga", "Ga", "O", "Ga", "Ga", "Ga", "Ga", "Ga", "O", "O", "O", "O", "O", "O", "O", "O", "Ga", "Ga", "Ga", "Ga", "Ga", "Ga", "Ga", "Ga", "O", "O", "O", "O", "O", "O", "O", "O", "O", "O", "O", "O", "O", "O", "O", "O", "Ga", "Ga", "Ga", "Ga", "Ga", "Ga", "Ga", "Ga", "O", "O", "O", "O", "O", "O", "O", "O", "Ga", "Ga", "Ga", "Ga", "Ga", "Ga", "Ga", "Ga", "O", "O", "O", "O", "O", "O", "O", "O", "O", "O", "O", "O", "O", "O", "O", "O", "Ga", "Ga", "Ga", "Ga", "Ga", "Ga", "Ga", "Ga", "O", "O", "O", "O", "O", "O", "O", "O", "Ga", "Ga", "Ga", "Ga", "Ga", "Ga", "Ga", "Ga", "O", "O", "O", "O", "O", "O", "O", "O", "O", "O", "O", "O", "O", "O", "O", "O", "Ga", "Ga", "Ga", "Ga", "Ga", "Ga", "Ga", "Ga", "O", "O", "O", "O", "O", "O", "O", "O", "Ga", "Ga", "Ga", "Ga", "Ga", "Ga", "O", "Ga", "O", "Ga", "O", "O", "O", "O", "O", "O", "O", "O", "O", "O", "O", "Hf", "Hf", "O", "Hf", "O", "Ga", "Ga", "O", "Ga", "Ga", "Hf", "Ge", "Hf", "Hf", "Hf", "Ge", "Ge", "Ge", "Ge", "Ge", "Ge", "Ge", "Ge", "Ge", "Hf", "Hf", "Hf", "Hf", "Hf", "Ge", "Ge", "Ge", "Ge", "Ge", "Ge", "Ge", "Ge", "Ge", "Ge", "Hf", "Hf", "Hf", "Hf", "Hf", "Ge", "Ge", "Ge", "Ge", "Ge", "Ge", "Ge", "Ge", "Ge", "Ge", "Hf", "Hf", "Hf", "Hf", "Hf"], "cartesian_positions_angstrom": [[3.962, 5.58, -15.91], [0.268, 0.989, -15.894], [-3.42, 7.874, -15.847], [-4.62, 4.42, -15.824], [2.677, 7.861, -15.842], [-2.205, 5.618, -15.834], [-1.023, 3.31, -15.85], [-0.978, 9.08, -15.823], [0.236, 6.759, -15.812], [1.47, 4.452, -15.769], [1.262, 2.806, -13.704], [-1.485, 1.528, -13.651], [4.281, 4.283, -13.32], [1.383, 7.14, -13.257], [-1.396, 4.767, -13.277], [-4.625, 4.758, -13.07], [5.791, 5.729, -12.998], [3.096, 6.026, -12.956], [-2.992, 3.032, -12.864], [0.155, 8.855, -12.806], [-2.998, 5.762, -12.748], [2.906, 3.01, -12.738], [0.106, 5.809, -12.647], [-1.461, 1.662, -11.074], [-1.537, 10.073, -11.049], [-1.462, 4.247, -10.999], [1.551, 7.442, -11.005], [1.518, 10.08, -10.938], [1.454, 1.589, -10.868], [-1.535, 7.499, -10.831], [-2.984, 2.928, -10.849], [2.964, 2.826, -10.827], [-0.061, 8.708, -10.816], [1.5, 4.151, -10.766], [0.047, 2.912, -10.735], [4.558, 5.863, -10.097], [-1.503, 5.865, -10.033], [1.521, 5.81, -10.034], [-4.559, 5.848, -9.917], [3.063, 5.905, -9.017], [-0.051, 0.025, -8.973], [0.008, 5.884, -8.978], [-3.007, 5.81, -8.958], [-3.025, 2.919, -8.916], [0.014, 8.754, -8.891], [3.04, 2.9, -8.856], [-0.036, 2.884, -8.822], [1.531, 8.744, -7.864], [-1.513, 8.739, -7.855], [1.52, 2.941, -7.842], [-1.546, 2.937, -7.808], [3.044, 5.749, -7.061], [0.002, 5.754, -7.047], [-0.013, 11.545, -7.036], [-3.032, 5.752, -7.026], [-4.554, 4.541, -6.973], [1.522, 4.555, -6.972], [4.552, 4.532, -6.95], [-1.52, 4.541, -6.93], [1.529, 7.163, -6.878], [-4.561, 7.145, -6.871], [-1.508, 7.151, -6.864], [4.54, 7.146, -6.855], [-3.04, 5.971, -5.032], [0.002, 0.159, -5.037], [0.005, 5.97, -5.037], [3.033, 5.968, -5.036], [-3.038, 8.578, -4.931], [0.0, 2.77, -4.931], [0.0, 8.578, -4.931], [3.038, 8.578, -4.931], [-1.519, 7.369, -4.864], [1.519, 1.561, -4.864], [1.519, 7.369, -4.864], [-1.519, 1.561, -4.864], [-3.038, 4.38, -4.054], [0.0, 10.188, -4.054], [0.0, 4.38, -4.054], [3.038, 4.38, -4.054], [-1.519, 4.423, -3.02], [-4.557, 4.423, -3.02], [1.519, 4.423, -3.02], [4.557, 4.423, -3.02], [-1.519, 7.234, -2.931], [-4.557, 7.234, -2.931], [1.519, 7.234, -2.931], [4.557, 7.234, -2.931], [0.0, 7.276, -1.897], [-3.038, 7.276, -1.897], [3.038, 7.276, -1.897], [0.0, 1.469, -1.897], [-1.519, 4.288, -1.087], [1.519, 10.096, -1.087], [1.519, 4.288, -1.087], [-1.519, 10.096, -1.087], [0.0, 3.079, -1.02], [-3.038, 3.079, -1.02], [3.038, 3.079, -1.02], [0.0, 8.886, -1.02], [0.0, 5.69, -0.913], [-3.038, 5.69, -0.913], [3.038, 5.69, -0.913], [0.0, 11.498, -0.913], [-1.519, 4.504, 0.913], [-4.557, 4.504, 0.913], [1.519, 4.504, 0.913], [4.557, 4.504, 0.913], [-1.519, 7.116, 1.02], [-4.557, 7.116, 1.02], [1.519, 7.116, 1.02], [4.557, 7.116, 1.02], [0.0, 5.907, 1.087], [-3.038, 5.907, 1.087], [3.038, 5.907, 1.087], [0.0, 0.099, 1.087], [-1.519, 2.918, 1.897], [1.519, 8.726, 1.897], [1.519, 2.918, 1.897], [-1.519, 8.726, 1.897], [0.0, 2.961, 2.931], [-3.038, 2.961, 2.931], [3.038, 2.961, 2.931], [0.0, 8.769, 2.931], [0.0, 5.772, 3.02], [-3.038, 5.772, 3.02], [3.038, 5.772, 3.02], [0.0, 11.58, 3.02], [1.519, 5.814, 4.054], [-1.519, 5.814, 4.054], [4.557, 5.814, 4.054], [-4.557, 5.814, 4.054], [0.0, 2.826, 4.864], [3.038, 8.634, 4.864], [-3.038, 8.634, 4.864], [0.0, 8.634, 4.864], [1.519, 1.616, 4.931], [-1.519, 1.616, 4.931], [-1.519, 7.424, 4.931], [1.519, 7.424, 4.931], [1.513, 4.224, 5.034], [-1.517, 4.225, 5.037], [-1.52, 10.032, 5.029], [1.518, 10.032, 5.032], [0.0, 8.854, 6.871], [-0.003, 3.032, 6.881], [3.026, 3.039, 6.867], [-3.03, 3.046, 6.869], [0.003, 11.476, 6.938], [3.03, 5.666, 6.928], [-3.038, 5.668, 6.942], [-0.006, 5.654, 6.952], [1.514, 4.451, 7.03], [4.552, 4.463, 7.002], [-1.524, 4.454, 7.04], [-4.554, 4.46, 7.019], [0.011, 1.449, 7.866], [3.037, 7.26, 7.84], [-3.044, 7.26, 7.861], [-0.01, 7.252, 7.856], [1.525, 7.277, 8.868], [4.556, 7.2, 8.896], [-1.53, 7.278, 8.888], [-4.557, 7.219, 8.929], [1.514, 4.325, 8.956], [-1.534, 4.342, 8.974], [-1.539, 10.183, 8.916], [1.527, 10.206, 8.95], [3.038, 4.327, 9.964], [-3.045, 4.38, 10.014], [-0.006, 4.396, 10.014], [-0.017, 10.143, 9.913], [-1.553, 1.604, 10.798], [1.442, 7.378, 10.824], [3.005, 8.542, 10.821], [-1.441, 7.339, 10.867], [0.011, 6.016, 10.837], [1.582, 1.637, 10.867], [0.007, 2.726, 10.847], [-2.978, 8.553, 10.878], [-0.008, 8.633, 10.904], [3.019, 5.806, 11.089], [-3.079, 5.898, 11.101], [-0.123, -0.08, 11.132], [4.495, 7.148, 12.728], [1.536, 7.303, 12.752], [-1.586, 4.421, 13.031], [-1.475, 7.298, 12.831], [-4.612, 7.052, 12.782], [2.747, 5.762, 13.186], [-2.863, 5.945, 13.32], [1.743, 4.078, 13.334], [-0.021, -0.069, 13.168], [-4.572, 4.699, 14.025], [0.059, 7.36, 13.937], [-1.615, 2.77, 13.945], [4.434, 4.972, 14.181], [0.126, 4.609, 14.301], [2.137, 2.509, 14.64], [1.761, 9.945, 16.029], [-2.035, 5.533, 16.327], [4.19, 5.257, 16.266], [0.565, 6.401, 16.345], [-0.726, 2.966, 16.414], [2.953, 7.574, 15.892], [-0.731, 8.685, 16.791], [-5.535, 6.469, 16.822], [1.808, 4.0, 16.84], [-3.615, 5.895, 18.352], [1.256, 8.23, 18.41], [4.732, 7.004, 18.483], [-2.458, 9.331, 18.57], [-0.082, 4.725, 18.503], [-1.218, 7.051, 19.285], [-0.018, 10.525, 19.306], [1.15, 2.35, 19.274], [-2.482, 3.584, 19.274], [2.361, 5.861, 19.285], [-0.639, 2.953, 21.408], [0.572, 6.452, 21.416], [1.8, 9.936, 21.423], [-3.075, 7.6, 21.416], [4.214, 5.291, 21.417], [-5.493, 6.437, 21.444], [1.787, 4.128, 21.426], [2.996, 7.613, 21.434], [-1.863, 5.276, 21.435], [-0.646, 8.78, 21.437], [4.82, 7.028, 23.58], [-0.036, 4.699, 23.578], [1.182, 8.185, 23.585], [-3.683, 5.862, 23.599], [-2.467, 9.343, 23.579], [1.179, 2.382, 24.342], [2.396, 5.86, 24.334], [-2.463, 3.537, 24.34], [-1.255, 7.022, 24.341], [-0.042, 10.505, 24.337], [-0.638, 2.957, 26.106], [0.568, 6.442, 26.089], [1.789, 9.907, 26.083], [-3.066, 7.616, 26.093], [4.22, 5.272, 26.099], [1.793, 4.135, 26.811], [3.005, 7.597, 26.813], [-1.881, 5.277, 26.83], [-0.627, 8.766, 26.813], [-5.494, 6.42, 26.785]]}}, {"contact_face": "(010)", "contact_strains_percent": [1.6, -2.1], "area_angstrom2": 70.6, "formula": "Ga69Ge40Hf25O114", "electron_barrier_eV": 0.12, "hole_barrier_eV": 4.07, "interface_energy_J_per_m2": -2.4, "rough_electron_barriers_at_the_semiconductors_upper_and_lower_faces_from_the_field_in_its_middle_eV": [0.04, 0.19], "k_mesh": [4, 4, 1], "largest_force_eV_per_angstrom": 0.098, "relaxation_settled": true, "thickest_mixed_layer_angstrom": 1.7, "contact_atoms": 65, "contact_atoms_over_3.6_angstrom_from_the_semiconductors": 39, "structure_from_the_learned_potential": {"lattice_angstrom": [[6.077, 5.808, 0.0], [-6.077, 5.808, 0.0], [-2.811, 0.543, 44.554]], "species": ["Ge", "Ge", "Ge", "Ge", "Ge", "Ge", "Ge", "Ge", "Ge", "Ge", "Ga", "Hf", "Hf", "O", "Hf", "Hf", "O", "Hf", "O", "O", "O", "O", "O", "O", "Ga", "O", "O", "O", "O", "O", "O", "Ga", "Ga", "O", "O", "Ga", "O", "Ga", "Ga", "Ga", "Ga", "Ga", "O", "O", "O", "O", "O", "O", "O", "O", "Ga", "Ga", "Ga", "Ga", "Ga", "Ga", "Ga", "Ga", "O", "O", "O", "O", "O", "O", "O", "O", "O", "O", "O", "O", "O", "O", "O", "O", "Ga", "Ga", "Ga", "Ga", "Ga", "Ga", "Ga", "Ga", "O", "O", "O", "O", "O", "O", "O", "O", "Ga", "Ga", "Ga", "Ga", "Ga", "Ga", "Ga", "Ga", "O", "O", "O", "O", "O", "O", "O", "O", "O", "O", "O", "O", "O", "O", "O", "O", "Ga", "Ga", "Ga", "Ga", "Ga", "Ga", "Ga", "Ga", "O", "O", "O", "O", "O", "O", "O", "O", "Ga", "Ga", "Ga", "Ga", "Ga", "Ga", "Ga", "Ga", "O", "O", "O", "O", "O", "O", "O", "O", "O", "O", "O", "O", "O", "O", "O", "O", "Ga", "Ga", "Ga", "Ga", "Ga", "Ga", "Ga", "Ga", "O", "O", "O", "O", "O", "O", "O", "O", "Ga", "Ga", "Ga", "Ga", "O", "Ga", "Ga", "Ga", "Ga", "O", "O", "O", "O", "O", "O", "O", "O", "O", "O", "O", "Ga", "Ga", "O", "O", "Ga", "Hf", "O", "Hf", "Hf", "O", "O", "Ge", "Hf", "Hf", "Ge", "Ge", "Ge", "Ge", "Ge", "Ge", "Ge", "Ge", "Ge", "Hf", "Hf", "Hf", "Hf", "Hf", "Ge", "Ge", "Ge", "Ge", "Ge", "Ge", "Ge", "Ge", "Ge", "Ge", "Hf", "Hf", "Hf", "Hf", "Hf", "Ge", "Ge", "Ge", "Ge", "Ge", "Ge", "Ge", "Ge", "Ge", "Ge", "Hf", "Hf", "Hf", "Hf", "Hf"], "cartesian_positions_angstrom": [[-2.515, 3.751, -16.546], [-0.021, 4.907, -16.397], [2.3, 6.091, -16.331], [1.164, 8.376, -16.299], [-1.25, 7.279, -16.272], [3.56, 3.789, -16.172], [-0.132, 10.712, -16.21], [-1.34, 1.42, -16.2], [1.161, 2.559, -16.144], [-3.67, 6.099, -16.122], [-4.196, 3.937, -14.189], [-1.54, 5.552, -14.066], [1.666, 4.323, -13.911], [-1.63, 3.67, -14.013], [-1.318, 10.086, -13.427], [-1.569, 1.775, -13.369], [3.217, 5.689, -13.348], [-4.43, 6.96, -13.239], [0.329, 5.755, -13.235], [-0.179, 0.197, -13.12], [3.003, 3.003, -13.036], [0.36, 2.799, -12.938], [2.628, 8.325, -12.918], [-0.064, 8.646, -12.859], [1.16, 7.268, -12.714], [-2.785, 6.081, -12.679], [4.573, 4.336, -11.166], [-1.562, 1.682, -11.182], [1.543, 1.542, -11.085], [1.583, 4.235, -10.996], [-1.499, 4.239, -10.973], [0.048, 3.054, -10.893], [3.058, 2.918, -10.863], [1.494, 10.003, -10.913], [1.424, 7.341, -10.872], [-3.047, 3.065, -10.802], [-1.495, 7.554, -10.838], [-0.045, 8.812, -10.715], [4.556, 5.912, -10.122], [-1.525, 5.88, -10.062], [-4.553, 5.809, -9.99], [1.525, 5.736, -9.9], [-0.04, 0.074, -9.056], [3.103, 5.872, -9.021], [-3.03, 5.855, -9.007], [-0.033, 5.814, -8.98], [0.011, 2.865, -8.976], [3.027, 2.943, -8.933], [-3.03, 2.864, -8.914], [-0.005, 8.761, -8.837], [1.512, 2.921, -7.872], [-1.494, 2.928, -7.877], [-1.551, 8.739, -7.832], [1.537, 8.738, -7.824], [-0.011, 11.562, -7.047], [-3.032, 5.749, -7.039], [3.053, 5.754, -7.033], [-0.012, 5.74, -7.029], [1.524, 4.551, -7.051], [-4.556, 4.563, -7.023], [-1.52, 4.521, -6.994], [4.553, 4.544, -6.978], [-4.565, 7.152, -6.914], [1.529, 7.14, -6.904], [-1.532, 7.144, -6.896], [4.57, 7.156, -6.906], [-3.04, 5.96, -5.07], [0.003, 0.153, -5.071], [0.002, 5.958, -5.072], [3.036, 5.962, -5.068], [-3.038, 8.578, -4.931], [0.0, 2.77, -4.931], [0.0, 8.578, -4.931], [3.038, 8.578, -4.931], [-1.519, 7.369, -4.864], [1.519, 1.561, -4.864], [1.519, 7.369, -4.864], [-1.519, 1.561, -4.864], [-3.038, 4.38, -4.054], [0.0, 10.188, -4.054], [0.0, 4.38, -4.054], [3.038, 4.38, -4.054], [-1.519, 4.423, -3.02], [-4.557, 4.423, -3.02], [1.519, 4.423, -3.02], [4.557, 4.423, -3.02], [-1.519, 7.234, -2.931], [-4.557, 7.234, -2.931], [1.519, 7.234, -2.931], [4.557, 7.234, -2.931], [0.0, 7.276, -1.897], [-3.038, 7.276, -1.897], [3.038, 7.276, -1.897], [0.0, 1.469, -1.897], [-1.519, 4.288, -1.087], [1.519, 10.096, -1.087], [1.519, 4.288, -1.087], [-1.519, 10.096, -1.087], [0.0, 3.079, -1.02], [-3.038, 3.079, -1.02], [3.038, 3.079, -1.02], [0.0, 8.886, -1.02], [0.0, 5.69, -0.913], [-3.038, 5.69, -0.913], [3.038, 5.69, -0.913], [0.0, 11.498, -0.913], [-1.519, 4.504, 0.913], [-4.557, 4.504, 0.913], [1.519, 4.504, 0.913], [4.557, 4.504, 0.913], [-1.519, 7.116, 1.02], [-4.557, 7.116, 1.02], [1.519, 7.116, 1.02], [4.557, 7.116, 1.02], [0.0, 5.907, 1.087], [-3.038, 5.907, 1.087], [3.038, 5.907, 1.087], [0.0, 0.099, 1.087], [-1.519, 2.918, 1.897], [1.519, 8.726, 1.897], [1.519, 2.918, 1.897], [-1.519, 8.726, 1.897], [0.0, 2.961, 2.931], [-3.038, 2.961, 2.931], [3.038, 2.961, 2.931], [0.0, 8.769, 2.931], [0.0, 5.772, 3.02], [-3.038, 5.772, 3.02], [3.038, 5.772, 3.02], [0.0, 11.58, 3.02], [1.519, 5.814, 4.054], [-1.519, 5.814, 4.054], [4.557, 5.814, 4.054], [-4.557, 5.814, 4.054], [0.0, 2.826, 4.864], [3.038, 8.634, 4.864], [-3.038, 8.634, 4.864], [0.0, 8.634, 4.864], [1.519, 1.616, 4.931], [-1.519, 1.616, 4.931], [-1.519, 7.424, 4.931], [1.519, 7.424, 4.931], [1.517, 4.237, 5.076], [-1.516, 4.234, 5.071], [-1.516, 10.043, 5.073], [1.516, 10.044, 5.079], [3.037, 3.043, 6.903], [-3.029, 3.05, 6.901], [-0.005, 3.034, 6.913], [-0.005, 8.865, 6.912], [-3.042, 5.654, 7.011], [3.051, 5.645, 7.017], [-0.015, 5.64, 7.031], [0.003, 11.464, 7.046], [1.517, 4.447, 7.032], [-1.528, 4.439, 7.034], [4.562, 4.444, 7.039], [-4.555, 4.449, 7.048], [-3.047, 7.269, 7.849], [3.061, 7.267, 7.837], [-0.018, 7.272, 7.842], [0.009, 1.464, 7.885], [1.528, 7.286, 8.851], [-1.541, 7.264, 8.925], [-4.544, 7.292, 8.958], [-1.514, 1.516, 8.96], [1.511, 4.287, 8.99], [-1.52, 10.143, 9.018], [-1.542, 4.308, 9.026], [-4.531, 4.371, 9.037], [-0.003, 4.417, 9.987], [3.031, 4.362, 10.01], [-0.002, 10.108, 10.032], [-3.034, 4.372, 10.058], [0.094, 8.482, 10.869], [-1.429, 7.299, 10.829], [1.446, 7.158, 10.75], [4.458, 7.109, 10.838], [-4.537, 7.292, 10.85], [2.927, 5.977, 10.907], [0.05, 0.164, 10.945], [-3.082, 8.585, 11.028], [-0.013, 5.929, 11.01], [3.027, 8.574, 11.083], [0.052, 2.899, 11.118], [-2.954, 5.911, 11.164], [-1.378, 10.187, 12.261], [-1.589, 7.403, 12.812], [-1.401, 1.401, 12.838], [-4.695, 7.119, 12.86], [-0.205, 2.83, 12.971], [2.75, 8.712, 12.968], [-4.431, 4.492, 13.054], [1.464, 7.457, 13.185], [3.352, 3.406, 13.047], [-0.137, 11.327, 13.146], [-1.867, 4.006, 13.432], [-2.993, 5.939, 13.381], [-0.159, 7.508, 14.289], [0.434, 3.435, 14.57], [-1.506, 6.09, 14.885], [-1.139, 9.841, 15.33], [2.232, 3.489, 15.651], [-1.12, 4.279, 15.65], [-4.524, 6.553, 16.073], [3.878, 7.41, 16.146], [-3.88, 3.797, 16.183], [1.496, 6.088, 16.188], [-1.649, 8.901, 17.551], [-0.437, 0.87, 17.753], [-2.861, 5.507, 17.79], [0.668, 4.236, 17.794], [1.945, 7.793, 18.077], [0.68, 10.142, 18.572], [3.201, 5.424, 18.59], [-4.063, 7.794, 18.612], [-0.458, 6.604, 18.633], [-1.715, 3.143, 18.693], [1.363, 6.034, 20.744], [-3.534, 3.729, 20.763], [5.003, 4.878, 20.754], [-2.284, 7.21, 20.764], [0.157, 2.574, 20.767], [-1.074, 4.893, 20.788], [0.13, 8.367, 20.778], [2.596, 3.726, 20.762], [-4.728, 6.052, 20.75], [3.806, 7.189, 20.78], [0.761, 4.301, 22.927], [1.961, 7.786, 22.912], [-1.685, 8.951, 22.937], [-2.903, 5.469, 22.925], [-0.458, 0.808, 22.929], [-0.457, 6.626, 23.649], [0.753, 10.113, 23.674], [3.178, 5.462, 23.647], [1.957, 1.973, 23.669], [-1.674, 3.137, 23.6], [-1.053, 4.87, 25.409], [0.132, 8.388, 25.44], [2.541, 3.732, 25.444], [-4.744, 6.036, 25.478], [3.795, 7.217, 25.399], [-2.296, 7.204, 26.031], [4.925, 4.914, 26.119], [1.348, 6.064, 26.126], [0.14, 2.566, 26.186], [-3.459, 3.693, 26.091]]}, "structure_relaxed_in_r2scan": {"lattice_angstrom": [[6.077, 5.808, 0.0], [-6.077, 5.808, 0.0], [-2.824, 0.56, 44.515]], "species": ["Ge", "Ge", "Ge", "Ge", "Ge", "Ge", "Ge", "Ge", "Ge", "Ge", "Ga", "Hf", "Hf", "O", "Hf", "Hf", "O", "Hf", "O", "O", "O", "O", "O", "O", "Ga", "O", "O", "O", "O", "O", "O", "Ga", "Ga", "O", "O", "Ga", "O", "Ga", "Ga", "Ga", "Ga", "Ga", "O", "O", "O", "O", "O", "O", "O", "O", "Ga", "Ga", "Ga", "Ga", "Ga", "Ga", "Ga", "Ga", "O", "O", "O", "O", "O", "O", "O", "O", "O", "O", "O", "O", "O", "O", "O", "O", "Ga", "Ga", "Ga", "Ga", "Ga", "Ga", "Ga", "Ga", "O", "O", "O", "O", "O", "O", "O", "O", "Ga", "Ga", "Ga", "Ga", "Ga", "Ga", "Ga", "Ga", "O", "O", "O", "O", "O", "O", "O", "O", "O", "O", "O", "O", "O", "O", "O", "O", "Ga", "Ga", "Ga", "Ga", "Ga", "Ga", "Ga", "Ga", "O", "O", "O", "O", "O", "O", "O", "O", "Ga", "Ga", "Ga", "Ga", "Ga", "Ga", "Ga", "Ga", "O", "O", "O", "O", "O", "O", "O", "O", "O", "O", "O", "O", "O", "O", "O", "O", "Ga", "Ga", "Ga", "Ga", "Ga", "Ga", "Ga", "Ga", "O", "O", "O", "O", "O", "O", "O", "O", "Ga", "Ga", "Ga", "Ga", "O", "Ga", "Ga", "Ga", "Ga", "O", "O", "O", "O", "O", "O", "O", "O", "O", "O", "O", "Ga", "Ga", "O", "O", "Ga", "Hf", "O", "Hf", "Hf", "O", "O", "Ge", "Hf", "Hf", "Ge", "Ge", "Ge", "Ge", "Ge", "Ge", "Ge", "Ge", "Ge", "Hf", "Hf", "Hf", "Hf", "Hf", "Ge", "Ge", "Ge", "Ge", "Ge", "Ge", "Ge", "Ge", "Ge", "Ge", "Hf", "Hf", "Hf", "Hf", "Hf", "Ge", "Ge", "Ge", "Ge", "Ge", "Ge", "Ge", "Ge", "Ge", "Ge", "Hf", "Hf", "Hf", "Hf", "Hf"], "cartesian_positions_angstrom": [[-2.441, 3.806, -16.485], [-0.014, 4.913, -16.336], [2.311, 6.109, -16.224], [1.122, 8.326, -16.286], [-1.244, 7.318, -16.175], [3.575, 3.786, -16.13], [-0.111, 10.705, -16.137], [-1.308, 1.452, -16.163], [1.173, 2.578, -16.097], [-3.697, 6.116, -16.084], [-4.055, 3.805, -14.319], [-1.552, 5.525, -14.058], [1.7, 4.377, -13.936], [-1.643, 3.633, -13.905], [-1.282, 10.078, -13.496], [-1.551, 1.729, -13.361], [3.288, 5.681, -13.305], [-4.418, 7.034, -13.298], [0.318, 5.754, -13.19], [-0.116, 0.182, -13.113], [3.003, 3.022, -12.976], [0.348, 2.799, -12.874], [2.63, 8.305, -12.86], [-0.069, 8.669, -12.744], [1.134, 7.277, -12.705], [-2.854, 6.036, -12.689], [4.562, 4.332, -11.087], [-1.558, 1.67, -11.12], [1.548, 1.564, -11.039], [1.574, 4.236, -10.924], [-1.503, 4.225, -10.908], [0.052, 3.036, -10.908], [3.06, 2.931, -10.897], [1.5, 9.995, -10.837], [1.418, 7.338, -10.844], [-3.052, 3.044, -10.82], [-1.514, 7.543, -10.786], [-0.064, 8.823, -10.723], [4.55, 5.904, -10.09], [-1.54, 5.872, -10.049], [-4.552, 5.827, -10.0], [1.513, 5.748, -9.887], [-0.032, 0.078, -9.017], [3.088, 5.879, -8.976], [-3.041, 5.854, -8.968], [-0.043, 5.824, -8.944], [0.007, 2.873, -8.944], [3.028, 2.948, -8.905], [-3.033, 2.868, -8.894], [-0.011, 8.76, -8.817], [1.512, 2.925, -7.878], [-1.499, 2.931, -7.882], [-1.555, 8.74, -7.835], [1.533, 8.743, -7.835], [-0.011, 11.559, -7.056], [-3.037, 5.743, -7.04], [3.049, 5.75, -7.034], [-0.016, 5.734, -7.027], [1.519, 4.542, -6.996], [-4.56, 4.551, -6.971], [-1.526, 4.514, -6.951], [4.552, 4.539, -6.941], [-4.566, 7.155, -6.878], [1.524, 7.146, -6.869], [-1.534, 7.146, -6.86], [4.567, 7.158, -6.871], [-3.041, 5.968, -5.035], [0.001, 0.16, -5.038], [0.001, 5.966, -5.038], [3.035, 5.969, -5.035], [-3.038, 8.578, -4.931], [0.0, 2.77, -4.931], [0.0, 8.578, -4.931], [3.038, 8.578, -4.931], [-1.519, 7.369, -4.864], [1.519, 1.561, -4.864], [1.519, 7.369, -4.864], [-1.519, 1.561, -4.864], [-3.038, 4.38, -4.054], [0.0, 10.188, -4.054], [0.0, 4.38, -4.054], [3.038, 4.38, -4.054], [-1.519, 4.423, -3.02], [-4.557, 4.423, -3.02], [1.519, 4.423, -3.02], [4.557, 4.423, -3.02], [-1.519, 7.234, -2.931], [-4.557, 7.234, -2.931], [1.519, 7.234, -2.931], [4.557, 7.234, -2.931], [0.0, 7.276, -1.897], [-3.038, 7.276, -1.897], [3.038, 7.276, -1.897], [0.0, 1.469, -1.897], [-1.519, 4.288, -1.087], [1.519, 10.096, -1.087], [1.519, 4.288, -1.087], [-1.519, 10.096, -1.087], [0.0, 3.079, -1.02], [-3.038, 3.079, -1.02], [3.038, 3.079, -1.02], [0.0, 8.886, -1.02], [0.0, 5.69, -0.913], [-3.038, 5.69, -0.913], [3.038, 5.69, -0.913], [0.0, 11.498, -0.913], [-1.519, 4.504, 0.913], [-4.557, 4.504, 0.913], [1.519, 4.504, 0.913], [4.557, 4.504, 0.913], [-1.519, 7.116, 1.02], [-4.557, 7.116, 1.02], [1.519, 7.116, 1.02], [4.557, 7.116, 1.02], [0.0, 5.907, 1.087], [-3.038, 5.907, 1.087], [3.038, 5.907, 1.087], [0.0, 0.099, 1.087], [-1.519, 2.918, 1.897], [1.519, 8.726, 1.897], [1.519, 2.918, 1.897], [-1.519, 8.726, 1.897], [0.0, 2.961, 2.931], [-3.038, 2.961, 2.931], [3.038, 2.961, 2.931], [0.0, 8.769, 2.931], [0.0, 5.772, 3.02], [-3.038, 5.772, 3.02], [3.038, 5.772, 3.02], [0.0, 11.58, 3.02], [1.519, 5.814, 4.054], [-1.519, 5.814, 4.054], [4.557, 5.814, 4.054], [-4.557, 5.814, 4.054], [0.0, 2.826, 4.864], [3.038, 8.634, 4.864], [-3.038, 8.634, 4.864], [0.0, 8.634, 4.864], [1.519, 1.616, 4.931], [-1.519, 1.616, 4.931], [-1.519, 7.424, 4.931], [1.519, 7.424, 4.931], [1.514, 4.229, 5.041], [-1.52, 4.227, 5.039], [-1.517, 10.035, 5.039], [1.514, 10.035, 5.045], [3.033, 3.041, 6.863], [-3.036, 3.04, 6.873], [-0.01, 3.032, 6.875], [-0.005, 8.854, 6.88], [-3.053, 5.649, 6.96], [3.046, 5.654, 6.961], [-0.016, 5.65, 6.98], [-0.002, 11.468, 6.983], [1.513, 4.455, 7.033], [-1.531, 4.443, 7.039], [4.558, 4.447, 7.04], [-4.564, 4.441, 7.06], [-3.056, 7.261, 7.833], [3.041, 7.256, 7.855], [-0.004, 7.266, 7.868], [-0.002, 1.453, 7.874], [1.528, 7.264, 8.866], [-1.551, 7.239, 8.875], [-4.554, 7.288, 8.908], [-1.52, 1.513, 8.927], [1.504, 4.289, 8.954], [-1.53, 10.149, 8.972], [-1.547, 4.304, 8.989], [-4.556, 4.36, 9.008], [-0.008, 4.394, 9.977], [3.028, 4.343, 10.0], [-0.035, 10.112, 10.051], [-3.05, 4.355, 10.037], [0.059, 8.451, 10.765], [-1.459, 7.279, 10.81], [1.434, 7.152, 10.857], [4.458, 7.099, 10.833], [-4.531, 7.264, 10.84], [2.929, 5.971, 10.849], [0.05, 0.187, 10.867], [-3.079, 8.545, 10.936], [-0.037, 5.913, 10.963], [3.044, 8.577, 11.052], [0.056, 2.891, 11.094], [-2.981, 5.902, 11.096], [-1.345, 10.189, 12.133], [-1.602, 7.362, 12.763], [-1.399, 1.383, 12.796], [-4.723, 7.09, 12.824], [-0.19, 2.808, 12.962], [2.767, 8.723, 12.97], [-4.434, 4.491, 13.007], [1.454, 7.448, 12.966], [3.381, 3.47, 13.045], [-0.155, 11.295, 13.163], [-1.837, 4.002, 13.376], [-3.0, 5.932, 13.406], [-0.131, 7.422, 14.229], [0.416, 3.334, 14.588], [-1.515, 6.078, 14.866], [-1.048, 9.693, 15.27], [2.277, 3.531, 15.577], [-1.067, 4.288, 15.657], [-4.506, 6.59, 16.072], [3.956, 7.401, 16.114], [-3.857, 3.854, 16.127], [1.537, 6.066, 16.11], [-1.635, 8.959, 17.551], [-0.403, 0.858, 17.732], [-2.866, 5.517, 17.804], [0.69, 4.278, 17.752], [1.951, 7.81, 17.985], [0.725, 10.143, 18.629], [3.196, 5.449, 18.598], [-4.052, 7.85, 18.591], [-0.433, 6.646, 18.635], [-1.712, 3.159, 18.659], [1.367, 6.063, 20.751], [-3.521, 3.736, 20.761], [4.991, 4.901, 20.762], [-2.283, 7.236, 20.759], [0.162, 2.594, 20.757], [-1.073, 4.919, 20.778], [0.133, 8.391, 20.779], [2.596, 3.74, 20.772], [-4.721, 6.069, 20.752], [3.805, 7.212, 20.767], [0.755, 4.317, 22.925], [1.974, 7.811, 22.917], [-1.684, 8.966, 22.937], [-2.897, 5.486, 22.915], [-0.464, 0.835, 22.916], [-0.452, 6.638, 23.649], [0.747, 10.134, 23.655], [3.182, 5.482, 23.668], [1.957, 1.993, 23.664], [-1.674, 3.158, 23.639], [-1.041, 4.892, 25.43], [0.141, 8.402, 25.426], [2.554, 3.748, 25.455], [-4.738, 6.048, 25.456], [3.814, 7.22, 25.439], [-2.29, 7.212, 26.048], [4.953, 4.908, 26.162], [1.361, 6.09, 26.168], [0.157, 2.584, 26.198], [-3.467, 3.707, 26.099]]}}], "notes_on_the_results": {"notes": ["in cells 1 and 2 one or more of the contact's atoms have at least four O neighbours, as in their oxide, which the mixed layer's thickness can miss; the barrier is that of this reacted interface", "in cells 1 and 2 the two interfaces together hold much more O than the semiconductor's formula gives, as the search could add and remove atoms; a real contact with less O to draw on could have another barrier", "at electron barriers under 0.31 eV the Fermi level is inside r²SCAN's own conduction band, whose electrons may hold the barrier up", "in 1 of its 2 cells the two crystals have mixed, so the interface isn't abrupt: the barrier there is that of the mixed layer found, and not of the contact's own crystal and face, and the interface energy includes the heat of that reaction, as far as this thin cell and short search let it go", "the search could add or remove atoms at the chemical potentials given, as if from a reservoir, and the interface energy includes what that gained; had the two crystals been their only source, with pure elements left over, the same cells would give −0.05 J/m², or less if those elements reacted in turn", "the valence edge is the highest level on the k-mesh, without spin–orbit coupling, so the gap and the hole barrier may be a little over this method's converged values"]}, "run_times": ["structure search with the learned potential PET-MAD, 2 runs (247 to 248 atoms): 1,197 to 1,281 s each on 16 vCPUs (AMD EPYC).", "r²SCAN relaxation, 2 runs (247 to 248 atoms): 472 to 689 s each on 16 vCPUs (AMD EPYC).", "r²SCAN single point (247 atoms): 1,196 s on 60 vCPUs (Intel Xeon).", "r²SCAN single point (248 atoms): 359 s on 60 vCPUs (Intel Xeon)."]}